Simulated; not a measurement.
{"material": "amorphous Hf₅₉Al₄₁ oxide", "nominal_atomic_percent": {"Al": 14.67, "Hf": 21.11, "O": 64.22}, "how_its_cells_were_made": "The learned potential PET-MAD-S 1.6 cooled 6 melts of about 100 atoms (starting temperature 4300 to 4500 K) at 94 to 98 K/ps, with its pressure corrected to DFT's, to 45% of their starting temperature, and then to 300 K in a few ps. VASP, in r²SCAN+rVV10 without spin, then relaxed each glass's atoms and volume at 0 K. Springs kept the hot anions from pairing. So fast a quench leaves more disorder than a real glass has, and the composition may really crystallise or unmix.", "cell": "Number 6 of 6. One cell's values scatter about the glass's.", "atoms_in_the_cell": {"Al": 16, "Hf": 21, "O": 66}, "structure": {"method": "A learned potential's quench, last relaxed in r²SCAN+rVV10 by our DFT code.", "cubic_cell_side_angstrom": 10.523, "positions_angstrom": {"Al": [[6.7, 7.82, 8.31], [1.34, 3.07, 9.83], [3.65, 0.99, 5.37], [3.01, 6.84, 2.87], [7.81, 8.86, 4.9], [0.62, 5.41, 1.42], [0.81, 0.92, 3.01], [4.92, 8.84, 6.15], [5.97, 0.31, 4.16], [9.23, 3.01, 0.96], [1.08, 6.21, 5.43], [2.92, 4.19, 4.61], [3.85, 4.73, 10.14], [7.31, 3.36, 4.69], [2.99, 2.9, 1.96], [5.43, 4.72, 2.55]], "Hf": [[8.96, 7.64, 10.33], [8.77, 2.45, 7.73], [6.67, 4.73, 9.56], [8.59, 6.51, 3.09], [9.56, 0.67, 5.22], [5.17, 2.94, 6.98], [3.01, 10.35, 8.35], [10.43, 4.0, 3.85], [6.41, 2.19, 1.33], [10.26, 8.23, 7.21], [0.58, 8.62, 3.54], [3.87, 6.05, 7.45], [0.75, 5.45, 8.45], [6.58, 0.11, 8.97], [7.91, 5.73, 6.53], [3.88, 10.45, 1.94], [5.97, 7.27, 1.1], [0.18, 0.21, 9.73], [2.94, 7.81, 10.35], [8.26, 10.23, 1.88], [1.63, 2.7, 6.91]], "O": [[10.44, 3.54, 8.08], [10.38, 10.21, 2.22], [0.12, 7.29, 9.19], [7.88, 0.12, 4.09], [2.1, 6.45, 1.36], [7.69, 7.08, 5.07], [8.57, 4.66, 4.59], [3.54, 8.32, 8.53], [6.05, 9.21, 4.85], [8.92, 0.74, 8.72], [7.76, 3.27, 10.52], [3.95, 3.87, 3.16], [2.23, 1.26, 2.16], [9.07, 8.49, 3.63], [2.56, 5.97, 4.32], [10.02, 6.06, 6.71], [4.88, 6.3, 10.2], [1.93, 6.36, 7.01], [10.24, 2.05, 3.78], [0.42, 4.65, 10.34], [8.97, 9.47, 6.18], [4.67, 0.33, 9.28], [7.66, 8.2, 1.73], [1.67, 1.47, 8.9], [4.09, 0.15, 3.86], [2.21, 3.92, 8.37], [8.04, 4.37, 8.1], [0.06, 6.18, 3.81], [6.22, 6.22, 7.83], [9.33, 9.55, 0.11], [5.45, 1.59, 5.37], [0.75, 8.01, 5.46], [4.44, 8.68, 0.98], [7.54, 6.21, 10.46], [8.26, 2.24, 5.73], [0.83, 10.41, 4.49], [8.43, 1.76, 1.95], [4.63, 6.4, 2.46], [2.52, 2.33, 4.94], [3.79, 4.35, 6.2], [9.95, 6.89, 1.43], [6.45, 4.22, 5.95], [3.58, 9.97, 6.35], [6.1, 0.23, 2.39], [3.48, 1.72, 7.15], [1.12, 4.28, 5.49], [4.48, 7.2, 6.07], [2.68, 5.98, 9.37], [7.09, 0.55, 0.26], [2.47, 8.56, 2.87], [0.05, 2.09, 0.21], [10.5, 1.54, 6.69], [5.41, 4.11, 0.78], [6.64, 1.99, 8.05], [2.06, 9.68, 10.36], [6.13, 9.21, 7.43], [6.49, 3.24, 3.14], [1.45, 3.98, 2.55], [6.89, 5.78, 2.43], [4.42, 1.78, 1.37], [8.41, 7.54, 8.0], [4.83, 4.18, 8.66], [0.79, 9.69, 8.04], [9.53, 4.44, 2.03], [6.82, 8.58, 9.85], [2.77, 3.51, 0.31]]}}, "density": {"method": "The volume that VASP's r²SCAN+rVV10 gave after the learned potential's quench.", "known_error": "It was 4% from the measured density (root mean square) in 45 oxide glasses and dense films.", "g_per_cm3": 7.46}, "thermal_conductivity": {"method": "Calculated by the harmonic theory of Allen and Feldman, in r²SCAN+rVV10 without spin, by our plane-wave PAW DFT code. That relaxed the cell's atoms again at its volume, to 0.003 eV/Å, and found its force constants by perturbation theory, at 500 eV and Γ. They were interpolated to 4×4×4 wavevectors, with the long-ranged forces of the Born charges. A mode's diffusivity sums its couplings to the others by the heat flux, and we gave that sum's delta function a Gaussian's standard deviation of 1.3 meV, which is four spacings of the lower half of the modes. The modes have Bose–Einstein statistics, and the structure is frozen at every temperature. Anharmonicity, the long free paths of sound waves, any electrons' heat and a film's interfaces are left out.", "known_error": "It usually reads low, and it failed its check on films. For about 55 bulk oxide glasses at room temperature, it gave a median 0.8 of the measured value, and 0.65 to 1.1 for eight in ten. About a quarter of those were measured as diffusivities, which we multiplied by our own heat capacities. For 19 oxide and nitride films the median was 0.8 too, but that range was 0.5 to 1.6, and it predicted the changes between one laboratory's films no better than assuming none. In–Zn and In–Ga–Zn oxides read 0.45 to 0.75, and no oxide of Hf or Zr could be checked. Other temperatures are nearly unchecked, and the cold values can be much lower still, as Si₃N₄'s was at 100 K.", "at_300_k_w_per_m_k": 0.899, "along_x_y_and_z_at_300_k_w_per_m_k": [0.933, 0.933, 0.829], "by_temperature_w_per_m_k": {"100 K": 0.371, "150 K": 0.552, "200 K": 0.701, "250 K": 0.814, "300 K": 0.899, "400 K": 1.01, "500 K": 1.07, "600 K": 1.11}}, "dielectric_response": {"method": "Perturbation theory in r²SCAN+rVV10 by our DFT code, on a shifted 2×2×2 mesh, with the ions' part from the harmonic modes at Γ. One soft mode can dominate that part in a cell.", "known_error": "These weren't themselves checked against measurements. In 356 oxide cells both constants were a median 2% above those of a method in VASP, whose static constant erred by about 25% against measured oxides. That one was 1.6 to 1.8 times too high for five of nine films with much La or Zr, and only 0.4 to 0.6 of the four highest measured constants, those of Nb₂O₅, SrTa₂O₆, LaLuO₃ and a bismuth borate.", "electronic_dielectric_constant": 3.89, "static_dielectric_constant": 18.5, "mean_born_charges_e": {"Al": 2.98, "Hf": 4.88, "O": -2.28}}, "run_times": ["r²SCAN+rVV10 relaxation, perturbation theory with a field and Allen–Feldman sums in our DFT code (103 atoms): 632 s on 16 vCPUs (AMD EPYC)."]}